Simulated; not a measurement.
{"formula": "Pd6GaSn2", "space_group": "P-62m", "property": "optical response and colour of a metal", "method": {"name": "r²SCAN", "program": "dft", "known_error": "In our tests on 21 metals, its reflectance near 633 nm missed the measured one by 4 percentage points in the median, but by 19 to 28 in copper, TiN and AuAl₂, and in an earlier test by 38 in VN."}, "notes": ["The spectrum is that of independent particles, without local fields or spin–orbit coupling. The free electrons' damping isn't calculated, but taken as 0.1 eV. The transitions between bands are smeared by 0.1 eV, and their lifetimes, which would smooth peaks and dips, are left out.", "A reflectance is a flat surface's at normal incidence, and the colour is that of its mirror reflection in daylight. They and ε are means over polarisations. The film is free-standing and has that mean ε, and the sunlight is AM1.5G. The sphere is far smaller than the wavelength, and a value for a range is a mean over photon energy.", "The lowest plasmon is taken as the first energy at which ε₁ rises through zero with an ε₂ under 2, or under 5 if that zero is sharp. The strongest peak of energy loss can lie far higher. Over 8 eV ε₁ often grazes zero, so the plasmon can be many eV wide, and another zero could have counted. Its energy hasn't been tested against measurement."], "structure": {"cell": {"a": 7.086, "c": 3.378}, "sites": [["Pd", "3f", 0.3823, 0, 0], ["Pd", "3g", 0.7394, 0, 0.5], ["Ga", "1a", 0, 0, 0], ["Sn", "2d", "1/3", "2/3", 0.5]], "relaxed_in": "r²SCAN", "starting_structure": "a calculated one from the Alexandria database"}, "values": {"unscreened_plasma_energy_of_free_electrons_eV": 5.64, "least_unscreened_plasma_energy_over_polarisations_eV": 5.54, "polarisation_of_plasmon_and_onset": "none, as they are those of the mean ε", "lowest_plasmon_eV": 17.58, "interband_onset_eV": null, "reflectance_percent": {"450 nm": 55, "550 nm": 58, "633 nm": 51, "650 nm": 50}, "permittivity_at_633_nm": {"ε1": 7.0, "ε2": 22}, "interband_ε2": {"0.5 eV": 32, "0.75 eV": 14, "1 eV": 10, "1.25 eV": 7.3, "1.5 eV": 11, "2 eV": 23, "3 eV": 9.0, "5 eV": 7.0}, "colour_CIELAB": {"L*": 80, "a*": -5, "b*": 2, "C*": 6}, "sunlight_absorbed_by_an_opaque_piece_percent": 41, "daylight_through_a_10_nm_film_percent": 20, "width_of_hyperbolic_range_eV": 0.0, "absorption_of_a_small_sphere_in_water_um2_per_um3": {"400 to 700 nm": 18, "700 to 1350 nm": 8.7}, "mean_interband_ε2_from_800_to_2500_nm": 12}, "ground_state": {"method": "r²SCAN", "program": "dft", "energy_above_hull_meV_per_atom": 1, "magnetic_order": "none"}, "notes_on_the_results": {"notes": ["The free electrons' plasma energy is 5.64 eV (5.5 across c and 5.8 along c). The mean ε₁ first rises through zero at 1.40 eV, but with an ε₂ of 9.8 that is too damped to count as a plasmon. The lowest zero that is sharp, or has little loss, is the plasmon at 17.58 eV.", "Up to 8 eV, the mean ε₂ of the transitions between bands has a local peak of 24 at 2.1 eV. It is already over 1 at 0.3 eV, the lowest energy that is looked at, so no onset is given. A clear window, in which it stays under 1 just above the plasmon, is looked for only where the plasmon lies under 5 eV.", "Between 0.5 and 5 eV, a small sphere of it in water absorbs with its most prominent peak at 1.31 eV, where its cross-section for each volume is 16 μm² per μm³ and ε is −2.5 + 6.9i for the polarisation that absorbs most. By 5 eV that cross-section has risen further, to 66. The sphere's plasmon needs ε₁ near −3.5 and a small ε₂.", "From 3.06 eV to 5.06 eV, ε₁ is negative for one polarisation and positive for another, and that is the widest of several such stretches. But to count as hyperbolic it has to be larger in size than ε₂ in both, and no such range is 0.05 eV wide. Within that stretch it comes nearest at 4.36 eV, where ε is −0.91 + 8.0i across c and 1.1 + 8.0i along c."]}, "run_times": {"this_property": ["r²SCAN single point with independent-particle optics (9 atoms, 468 k-points, 152 bands, k·p interpolation between the k-points): 2.0 min on 4 vCPUs (AMD EPYC)."]}}